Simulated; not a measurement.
{"formula": "NaTl2IrCl6", "space_group": "Fm-3m", "property": "relaxed structure and formation energy", "method": {"name": "r²SCAN+rVV10", "program": "our DFT code"}, "notes": ["A learned potential took the relaxation's first steps, and DFT finished it. No distortion of lower symmetry was looked for, except any that an order of spins or orbitals brings, so the crystal may be unstable against one.", "The values with spin–orbit coupling rest on a further run, with no atom moved. All the others leave it out. In our tests on six compounds, our DFT code and VASP differed by 0.01 eV per atom on average in the coupling's effect on the formation energy.", "The hull is built from a list of measured and predicted phases of these elements, in the same method. Most of those were relaxed by a learned potential and then loosely by DFT, which in a few left the potential's cell as it was.", "In our tests the cohesive energies of 22 transition metals missed by 0.4 eV per atom on average, and a compound carries its elements' errors in proportion.", "Without spin–orbit coupling, which lowers free atoms of Tl, Pb, Bi and Po, the cohesive energy is too high.", "The formation energy is relative to bcc Na, hcp Tl, fcc Ir and Cl₂ molecules.", "Our list of phases has no other structure of this formula, so none was compared.", "In our tests on compounds of Rh, Ir, Pd, Pt or Au with oxygen or a halogen, the gap in r²SCAN+rVV10 was typically 30 to 50% narrower than HSE06's, which may itself be too wide.", "With spin–orbit coupling a gap in r²SCAN+rVV10 is usually too narrow, so it needn't be nearer the real one than the gap without."], "structure": {"cell": {"a": 9.962}, "sites": [["Na", "4a", 0, 0, 0], ["Tl", "8c", 0.25, 0.25, 0.25], ["Ir", "4b", 0.5, 0.5, 0.5], ["Cl", "24e", 0.2653, 0, 0]], "relaxed_in": "r²SCAN+rVV10", "before_relaxation": {"source": "a calculated one from the Alexandria database", "space_group": "Fm-3m", "cell": {"a": 10.202}, "sites": [["Na", "4a", 0, 0, 0], ["Tl", "8c", 0.25, 0.25, 0.25], ["Ir", "4b", 0.5, 0.5, 0.5], ["Cl", "24e", 0.2686, 0, 0]]}}, "values": {"formation_energy_eV_per_atom": -1.221, "energy_above_hull_meV_per_atom": 22, "cohesive_energy_eV_per_atom": 3.35, "band_gap_eV": 1.97, "gap_is_direct": true, "least_direct_gap_eV": 1.97, "density_g_per_cm3": 5.62, "volume_Å3_per_atom": 24.72, "magnetic_order": "none", "formation_energy_with_spin_orbit_eV_per_atom": -1.189, "band_gap_with_spin_orbit_eV": 1.75, "least_direct_gap_with_spin_orbit_eV": 1.75, "dimensions_of_bonding": 3, "is_polar": false, "nearest_neighbours_Å": {"Ir–Cl": 2.34, "Na–Cl": 2.64, "Tl–Cl": 3.53}, "neighbours": {"Na": "6 Cl at 2.64 Å [NaCl₆ octahedron]", "Tl": "12 Cl at 3.53 Å [TlCl₁₂ cuboctahedron]", "Ir": "6 Cl at 2.34 Å [IrCl₆ octahedron]", "Cl": "1 Ir at 2.34 Å, 1 Na at 2.64 Å and 4 Tl at 3.53 Å"}, "lowest_mixture_of_other_formulas": [{"formula": "Tl3Ir2Cl9", "space_group": "P6_3/mmc", "share_of_atoms": 0.467, "formation_energy_eV_per_atom": -0.982, "structure_is_by_analogy": true}, {"formula": "Tl3IrCl6", "space_group": "P2_1/c", "share_of_atoms": 0.333, "formation_energy_eV_per_atom": -1.067, "structure_is_by_analogy": true}, {"formula": "NaCl", "space_group": "Fm-3m", "share_of_atoms": 0.2, "formation_energy_eV_per_atom": -2.147, "structure_is_from": "the Materials Project"}], "energy_above_that_mixture_meV_per_atom": 22}, "notes_on_the_results": {"notes": ["Through its 6 Cl, Na shares faces with 8 Tl, and corners with 6 Ir. Through its 12 Cl, Tl shares faces with 4 Na, 6 Tl and 4 Ir, and corners with 12 Tl. Through its 6 Cl, Ir shares faces with 8 Tl, and corners with 6 Na.", "No moments survive from a start with parallel spins.", "The band gap is direct, at X. The valence bands are as high at a point near k = (1, 0.32, 0.09), to within 0.01 eV. Here k is in the reciprocal axes of the conventional cell."], "on_the_method": {"known_error": "On compounds with a large volume per atom in our tests, it missed measured formation enthalpies by 0.06 eV per atom and volumes by 1.7% on average. Its competing phases and elements may have used any of our builds. Put on one zero, their energies agreed within 0.13 meV per atom in nine of ten, but about one magnetic run in fifty ended in another state."}}, "run_times": {"relaxation_and_ground_state": ["The learned potential PET-MAD, first guess at the structure, which DFT may not use (10 atoms): 8 s on 4 vCPUs (AMD EPYC).", "Our DFT code, r²SCAN+rVV10 single point, 2 runs (10 atoms): 5 s (3×3×3 k-mesh) and 12 s (4×4×4 k-mesh, spin-polarised) on 4 vCPUs (Intel Xeon).", "Our DFT code, r²SCAN+rVV10 relaxation (10 atoms, 4×4×4 k-mesh, 5 steps): 12 s on 4 vCPUs (Intel Xeon).", "Our DFT code, r²SCAN+rVV10 relaxation (10 atoms, 6×6×6 k-mesh, 2 steps): 20 s on 16 vCPUs (Intel Xeon).", "Our DFT code, r²SCAN+rVV10 single point with band energies, 2 runs (10 atoms, 4×4×4 k-mesh): 8 s (bands at 4 k-points) and 13 s (bands at 20 k-points) on 4 vCPUs (Intel Xeon).", "Our DFT code, r²SCAN+rVV10+SOC single point with band energies, 2 runs (10 atoms, 3×3×3 k-mesh): 4 s (with a search for the band edges over many further k-points) and 6 s (bands at 9 k-points) on 16 vCPUs (Intel Xeon).", "Together these used 12 vCPU-minutes."]}}